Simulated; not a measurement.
{"formula": "MnCuZn6", "space_group": "P4/mmm", "property": "magnetic moments under pressure", "method": {"name": "r²SCAN, from cells of slightly less and more volume with the shape and atoms relaxed, at 0 K", "program": "dft", "known_error": "In our tests of r²SCAN on three strongly magnetic metals, the net moment's fall with pressure was within 12% of the measured one in two of them, but three times too small in YFe₂, and in 29 crystals whose d ln m/d ln V was 1 or more, another meta-GGA found no magnetic order in half, and typically differed by a factor of two in the rest."}, "notes": ["The remaining notes are on the crystal's structure and ground state.", "r²SCAN can give a metal moments that are too large, or that the real one lacks, and can choose the wrong order."], "caution": "Some of these results are doubtful; see the notes after them.", "structure": {"cell": {"a": 3.92, "c": 7.034}, "sites": [["Mn", "1a", 0, 0, 0], ["Cu", "1b", 0, 0, 0.5], ["Zn", "1c", 0.5, 0.5, 0], ["Zn", "1d", 0.5, 0.5, 0.5], ["Zn", "4i", 0, 0.5, 0.2565]], "relaxed_in": "r²SCAN", "starting_structure": "a calculated one from the Alexandria database"}, "values": {"log_moment_slope_with_log_volume": null, "hydrostatic_bulk_modulus_GPa": null}, "ground_state": {"method": "r²SCAN", "program": "dft", "energy_above_hull_meV_per_atom": 27, "magnetic_order": "ferromagnetic"}, "notes_on_the_results": {"notes": ["Under pressure the cell's shape doesn't follow smoothly, so the numbers that follow may be far off, and don't count as results. With 2% less and more volume (steps of 0.02 in ln V), and the shape and atoms relaxed, in the same magnetic order, the pressure changes by +2.20 and −1.98 GPa, which is a bulk modulus of 105 GPa. Each 1% of volume changes a by 0.43% and c by 0.13%. The integral of the spin density's size, which is 0.54 μB per atom, changes by −1.44% when squeezed and by +1.44% when stretched, so d ln m/d ln V is 0.72. The net moment changes by −0.048 and +0.054 μB per formula unit."]}, "run_times": {"this_property": ["r²SCAN relaxation in a fixed cell, 7 runs (8 atoms, 810 k-points, spin-polarised): from 8 s (1 step) to 40 s (3 steps) on 16 vCPUs, summing to 2.3 min."]}}